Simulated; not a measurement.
{"guest": "Ti", "face": "W(110)", "about": "Ti in place of W, from the face inwards. That bears on whether it gathers at the face of a growing film of W, or is buried in it.", "method": "Plane-wave PAW DFT in VASP 6.6.1, with its usual datasets at 450 eV. rev-vdW-DF2 made the structures, from the proposals of the learned potential PET-MAD. RPBE, BEEF-vdW and r²SCAN+rVV10 are single points on those, with all lengths scaled to each one's own lattice. The face is an ideal one, in a small cell with no other defect, and energies are electronic unless they say otherwise. The slab is W48, 11.1 Å thick with its lowest 16 atoms held, in a cell of 0.57 nm² by 24.7 Å. Its k-mesh is 3×3 for structures and 5×5 for energies, which are extrapolated from a Gaussian smearing of 0.2 eV, and have a dipole correction. The slab's runs have no spin, and each state was tested for a magnet from one start in rev-vdW-DF2. Against rev-vdW-DF2's, lengths are +0.8% in RPBE, +0.5% in BEEF-vdW, -0.1% in r²SCAN+rVV10. The guest is counted from solid Ti, and the atom that it replaces from solid W.", "search": "One W atom was replaced in each of 3 of its planes. At each site, PET-MAD relaxed 32 starts up to 1.5 Å off the site, and DFT the lowest one or two that stayed within 2.4 Å of it and left the other atoms on theirs. Any structure in which whole planes of the film had slid was set aside, even if lower, since these values are for the unfaulted film. The guest may be lower between the atoms, on top of the face, or where a neighbour has filled the site, none of which is sought here, and nor is any barrier.", "known_errors": ["Our check against measurements, mostly quoted ones, had only lone atoms in pure metals, with no halogen and only two on a lattice site. It added the interstitials' zero-point energies. For the deepest H's energy against the enthalpy of solution in the bulk, in 14 cases (H), rev-vdW-DF2 was off by a mean 0.11 eV (24% of their mean size), and by 21% in the changes between them, which met our mark. The first figure is 42% in RPBE, 52% in BEEF-vdW and 23% in r²SCAN+rVV10. For the face's state against the deepest, beside the enthalpy of segregation, in 15 cases (C, S, Si and H), rev-vdW-DF2 was off by a mean 0.29 eV (23% of their mean size), and by 56% in the changes between them, which missed our mark. The first figure is 25% in RPBE, 25% in BEEF-vdW and 30% in r²SCAN+rVV10. Those on a lattice site were off by 0.70 eV (50%) and 0.75 eV (79%), against measurements that we had marked beforehand as weak.", "In random samples, the differences between a case's states and tops moved by a mean 0.01 eV (1% of their mean size) and at most 0.10 eV, in 174 cases, with two more k-points each way in rev-vdW-DF2. Lone atoms' formation energies then moved by a mean 0.01 eV (1% of their mean size) and at most 0.14 eV, in 171 cases. The Bader charges' grid wasn't tested.", "Our DFT code, a second code with its own datasets, differed on the energies between states and tops by a mean 0.02 eV (1% of their mean size) and at most 0.14 eV, in 122 cases, and in r²SCAN+rVV10 by a mean 0.02 eV (1% of their mean size) and at most 0.15 eV, in 122 cases. It didn't repeat the formation energies.", "On lattice sites, a larger slab moved those differences in rev-vdW-DF2 by a mean 0.11 eV (13% of their mean size) and at most 0.53 eV, in 18 cases, and the formation energies by a mean 0.09 eV (5% of their mean size) and at most 0.59 eV, in 20 cases.", "Between the atoms, a larger slab moved those differences in rev-vdW-DF2 by a mean 0.08 eV (4% of their mean size) and at most 0.37 eV, in 9 cases, and the formation energies by a mean 0.05 eV (4% of their mean size) and at most 0.20 eV, in 9 cases.", "With three times the starts, on the same potential, 1 of 119 states and 1 of 15 tops were new or over 0.05 eV lower."], "sites": [{"site_under_the_outermost_atoms_Å": 0.0, "the_guest_lies": "in the site", "formation_energy_eV": {"rev-vdW-DF2": -1.04, "RPBE": -0.93, "BEEF-vdW": -0.98, "r²SCAN+rVV10": -1.03, "range": "0.11 eV, 11% of their mean size", "signs": "agree"}, "energy_over_that_at_4.4_Å_eV": {"rev-vdW-DF2": -0.17, "RPBE": -0.14, "BEEF-vdW": -0.18, "r²SCAN+rVV10": -0.18, "range": "0.04 eV, 24% of their mean size", "signs": "agree"}, "in_rev-vdW-DF2": {"move_off_the_site_Å": 0.11, "height_over_the_clean_face's_outermost_atoms_Å": 0.11, "nearest_neighbours_Å": {"W": [2.78, 2.78, 2.79, 2.79, 2.79, 2.79, 3.16, 3.16, 3.17, 3.18]}, "bader_charge_e": 1.01, "largest_move_of_a_film_atom_Å": 0.04, "it_and_its_neighbours_Å": "Ti 0.00 0.00 0.11; W -1.30 0.92 -2.17; W 1.30 -0.92 -2.17; W 0.00 2.78 -0.02; W 2.62 0.93 -0.02; W -2.62 -0.93 -0.02; W 0.00 -2.78 -0.02; W -2.58 1.82 -0.02; W 2.58 -1.82 -0.02; W 1.29 1.82 -2.16; W -1.29 -1.82 -2.16"}}, {"site_under_the_outermost_atoms_Å": 2.2, "the_guest_lies": "in the site", "formation_energy_eV": {"rev-vdW-DF2": -0.87, "RPBE": -0.76, "BEEF-vdW": -0.79, "r²SCAN+rVV10": -0.81, "range": "0.11 eV, 14% of their mean size", "signs": "agree"}, "energy_over_that_at_4.4_Å_eV": {"rev-vdW-DF2": 0.0, "RPBE": 0.03, "BEEF-vdW": 0.01, "r²SCAN+rVV10": 0.05, "range": "0.05 eV, of values near zero", "signs": "too near zero to tell"}, "in_rev-vdW-DF2": {"move_off_the_site_Å": 0.02, "height_over_the_clean_face's_outermost_atoms_Å": -2.18, "nearest_neighbours_Å": {"W": [2.7, 2.7, 2.75, 2.75, 2.75, 2.75, 2.75, 2.75, 3.1, 3.1, 3.17, 3.17, 3.17, 3.17]}, "bader_charge_e": 1.09, "largest_move_of_a_film_atom_Å": 0.03, "it_and_its_neighbours_Å": "Ti 0.00 0.00 -2.18; W -1.31 0.92 0.00; W 1.31 -0.92 0.00; W 1.30 -0.92 -4.43; W -1.30 0.92 -4.43; W 0.00 2.75 -2.18; W 2.59 0.92 -2.18; W -2.59 -0.92 -2.18; W 0.00 -2.75 -2.18; W 1.29 1.82 -0.02; W -1.29 -1.82 -0.02; W 1.29 1.83 -4.42; W -1.29 -1.83 -4.42; W -2.59 1.83 -2.17; W 2.59 -1.83 -2.17"}}, {"site_under_the_outermost_atoms_Å": 4.4, "the_guest_lies": "in the site", "formation_energy_eV": {"rev-vdW-DF2": -0.87, "RPBE": -0.79, "BEEF-vdW": -0.8, "r²SCAN+rVV10": -0.85, "range": "0.08 eV, 10% of their mean size", "signs": "agree"}, "in_rev-vdW-DF2": {"move_off_the_site_Å": 0.01, "height_over_the_clean_face's_outermost_atoms_Å": -4.43, "nearest_neighbours_Å": {"W": [2.74, 2.74, 2.75, 2.75, 2.75, 2.75, 2.76, 2.76, 3.15, 3.15, 3.17, 3.17, 3.17, 3.17]}, "bader_charge_e": 1.1, "largest_move_of_a_film_atom_Å": 0.02, "it_and_its_neighbours_Å": "Ti 0.00 0.00 -4.43; W 1.30 -0.92 -6.66; W -1.30 0.92 -6.66; W 0.00 2.75 -4.43; W -2.59 -0.92 -4.43; W 2.59 0.92 -4.43; W 0.00 -2.75 -4.43; W -1.30 0.92 -2.18; W 1.30 -0.92 -2.18; W 1.29 1.82 -6.65; W -1.29 -1.82 -6.65; W -1.29 -1.83 -2.19; W 1.29 1.83 -2.19; W -2.59 1.83 -4.43; W 2.59 -1.83 -4.43"}}], "run_times": ["rev-vdW-DF2 single points on a crystal at several volumes in VASP, 2 runs (1 to 2 atoms): 403 to 539 s each on 16 vCPUs (AMD EPYC).", "RPBE single points on a crystal at several volumes in VASP, 2 runs (1 to 2 atoms): 21 to 63 s each on 16 vCPUs (AMD EPYC).", "BEEF-vdW single points on a crystal at several volumes in VASP, 2 runs (1 to 2 atoms): 228 to 542 s each on 16 vCPUs (AMD EPYC, Intel Xeon).", "r²SCAN+rVV10 single points on a crystal at several volumes in VASP, 2 runs (1 to 2 atoms): 94 to 160 s each on 16 vCPUs (AMD EPYC).", "a search with the learned potential PET-MAD, 4 runs (48 atoms): 16 to 45 s each on 16 vCPUs (AMD EPYC).", "rev-vdW-DF2 relaxation of a slab in VASP, with the learned potential PET-MAD choosing the steps, 5 runs (48 atoms): 717 to 904 s each on 16 vCPUs (AMD EPYC).", "rev-vdW-DF2 single point on a slab in VASP, with Bader's charges by critic2, 4 runs (48 atoms): 610 to 1,452 s each on 16 vCPUs (AMD EPYC, Intel Xeon).", "RPBE, BEEF-vdW and r²SCAN+rVV10 single points on a slab in VASP, 4 runs (48 atoms): 2,260 to 4,995 s each on 16 vCPUs (AMD EPYC).", "rev-vdW-DF2 test for spin in VASP, 4 runs (48 atoms): 1,117 to 9,482 s each on 16 vCPUs (AMD EPYC, Intel Xeon)."]}